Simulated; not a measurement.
{"formula": "MgVCo2", "space_group": "P4/mmm", "property": "magnetic ground state among collinear orders", "method": {"name": "r²SCAN", "program": "dft", "known_error": "On metals of V to Ni other than oxides and halides in our tests, it told rightly whether a magnet has a net moment or is an antiferromagnet in 82 of 96, made strong magnets' net moments 14% too large on average, and gave moments to 13 of 22 that have no magnetic order. Its competing phases and elements may have used any of our builds. Put on one zero, their energies agreed within 0.13 meV per atom in nine of ten, but about one magnetic run in fifty ended in another state."}, "notes": ["The moments are spins alone, and a site's is that within a sphere whose radius is about 0.4 of its atom's shortest bond.", "r²SCAN puts the magnetic metals Cr, Fe and Co too low in energy beside many of their compounds, so one that has been made can seem unstable, most of all where that element is among its competing phases.", "Plain r²SCAN's moments in the antiferromagnetic metals that we tested were about right where the measured ones are large, but 1 to 2 μB too high where those are about 2 μB or less. Plain r²SCAN also gives moments, small or large, to many metals that have no magnetic order."], "caution": "Some of these results are doubtful; see the notes after them.", "values": {"magnetic_order": "antiferromagnetic", "kind_of_order_is_decided_in_this_method": true, "net_moment_μB_per_formula_unit": 0.0, "site_moments_μB": {"Mg": [0.05, -0.05], "Co": [1.23, -1.23]}, "list_of_orders": [{"order": "the ground state's order (spins opposed in all of the Co–Co pairs at 2.62 Å, none at 2.89 Å and none at 3.56 Å)", "energy_meV_per_magnetic_atom": -23}, {"order": "spins opposed in none of the Co–Co pairs at 2.62 Å, all at 2.89 Å and none at 3.56 Å", "energy_meV_per_magnetic_atom": -10.8}, {"order": "spins opposed in none of the Co–Co pairs at 2.62 Å, half at 2.89 Å and none at 3.56 Å", "energy_meV_per_magnetic_atom": -7.5}, {"order": "Co opposed to V (spins opposed in all of the Co–V pairs at 2.43 Å, none of the Co–Co pairs at 2.62 Å, none at 2.89 Å and none at 3.56 Å) (0.4 μB on V)", "energy_meV_per_magnetic_atom": 0}]}, "structure": {"cell": {"a": 2.897, "c": 6.204}, "sites": [["Mg", "1a", 0, 0, 0], ["V", "1b", 0, 0, 0.5], ["Co", "2h", 0.5, 0.5, 0.2896]], "relaxed_in": "r²SCAN", "starting_structure": "a calculated one from the Alexandria database"}, "ground_state": {"method": "r²SCAN", "program": "dft", "energy_above_hull_meV_per_atom": 34}, "notes_on_the_results": {"notes": ["By their coarse meshes of k-points, the list's energies can be several meV off.", "Spins are opposed in all of the Co–Co pairs at 2.61 Å and in none at 2.90 Å. The spins form (001) layers 2.6 to 3.6 Å apart, two up and two down.", "This is the lowest state found from 15 collinear starts. The list's distances and energies, per Co, are from rougher runs with fewer k-points, on the structure relaxed from parallel spins. With the two compared states relaxed and with the full k-points, this state lies 25 meV per Co below the state that parallel spins led to. Some spins of a parallel start turned over by themselves, so there is no relaxed parallel state to compare with. The list leaves out further states, from +17.5 up."]}}